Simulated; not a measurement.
{"formula": "NiB", "space_group": "Cmcm", "property": "relaxed structure and ground state", "method": {"name": "optB88-vdW", "program": "VASP 6.6.1", "in_general": "The crystal is relaxed with density functional theory in VASP, a plane-wave PAW code, using optB88-vdW, a nonlocal van der Waals functional, with spin. DFT starts from a learned potential's guess (PET-MAD or PET-OMat) where that lies near the starting structure, and from the starting structure too where the guess goes far. A few collinear magnetic orders are tried wherever a moment survives, and the relaxation keeps the starting symmetry unless such an order lowers it. All this is at 0 K, for perfectly ordered crystals, without zero-point energy, spin–orbit coupling or a Hubbard U. VASP gives the energies, forces and stresses, and our own optimiser moves the atoms and the cell, with the stress corrected for the finite cutoff."}, "structure": {"cell": {"a": 2.982, "b": 7.343, "c": 2.976}, "sites": [["Ni", "4c", 0, 0.1478, 0.25], ["B", "4c", 0, 0.4339, 0.25]], "relaxed_in": "optB88-vdW", "starting_structure": "a measured one from the Crystallography Open Database", "before_relaxation": {"space_group": "Cmcm", "cell": {"a": 2.925, "b": 7.396, "c": 2.966}, "sites": [["Ni", "4c", 0, 0.146, 0.25], ["B", "4c", 0, 0.44, 0.25]]}}, "values": {"volume_Å3_per_atom": 8.14, "density_g_per_cm3": 7.09, "formation_energy_eV_per_atom": -0.192, "band_gap_eV": 0.0, "magnetic_order": "none"}, "measured": ["Measured at an unlisted temperature: a = 2.925 Å, b = 7.396 Å and c = 2.966 Å (Wyckoff, Crystal Structures, volume 1, 1963; COD 9008947). The relaxed volume is 1.6% larger. In the measured cell, the relaxed fractional coordinates put every atom within 0.05 Å of its measured place."], "notes_on_the_results": {"notes": ["Relaxed NiB: space group Cmcm, 4 atoms in the primitive cell, 8.14 Å³ per atom, 7.09 g/cm³", "Neighbours: Ni has 7 B (1 at 2.10, 2 at 2.17 and 4 at 2.19 Å) and 6 Ni (4 at 2.59 and 2 at 2.63 Å). B has 2 B at 1.78 Å (114° apart) and 7 Ni (1 at 2.10, 2 at 2.17 and 4 at 2.19 Å).", "Formation energy: −0.192 eV per atom, from ferromagnetic fcc Ni (space group Fm-3m) and α-rhombohedral B (space group R-3m).", "Magnetism: no moments. No lower state came from starting with parallel spins.", "Band gap (optB88-vdW): none, so it is a metal. Its electrons could fill whole bands, but these overlap the next by at least 1.91 eV. The density of states at the Fermi level, averaged over about 0.1 eV, is 0.28 per eV per atom."]}, "run_times": {"this_calculation": ["VASP, optB88-vdW single point, 4 runs (4 atoms, light settings): from 16 s (160 k-points, spin-polarised) to 32 s (864 k-points, spin-polarised) on 16 vCPUs, summing to 99 s.", "The learned potential PET-OMat, finite-difference Hessian to precondition DFT's relaxation, 2 runs (4 atoms): 7 s each on 4 vCPUs (AMD EPYC).", "VASP, optB88-vdW relaxation, 2 runs (4 atoms): 85 s (560 k-points, 4 steps) and 2.9 min (3,600 k-points, 3 steps) on 16 vCPUs.", "VASP, optB88-vdW single point with band energies (4 atoms, 1,440 k-points, bands at 518 k-points): 80 s on 16 vCPUs (AMD EPYC).", "Together these used 2.0 vCPU-hours."]}}